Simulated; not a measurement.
{"formula": "Sc2CrSi2", "space_group": "C2/m", "property": "magnetic moments under pressure", "method": {"name": "r²SCAN, from cells of slightly less and more volume with the shape and atoms relaxed, at 0 K", "program": "dft", "known_error": "In our tests of r²SCAN on three strongly magnetic metals, the net moment's fall with pressure was within 12% of the measured one in two of them, but three times too small in YFe₂, and in 29 crystals whose d ln m/d ln V was 1 or more, another meta-GGA found no magnetic order in half, and typically differed by a factor of two in the rest."}, "notes": ["The remaining notes are on the crystal's structure and ground state.", "r²SCAN puts the magnetic metals Cr, Fe and Co too low in energy beside many of their compounds, so one that has been made can seem unstable, most of all where that element is among its competing phases.", "r²SCAN can give a metal moments that are too large, or that the real one lacks, and can choose the wrong order."], "values": {"log_moment_slope_with_log_volume": 1.04, "hydrostatic_bulk_modulus_GPa": 100}, "structure": {"cell": {"a": 10.463, "b": 3.996, "c": 9.534, "beta": 118.34}, "sites": [["Sc", "4i", 0.0077, 0, 0.1786], ["Sc", "4i", 0.1856, 0, 0.6052], ["Cr", "4i", 0.2756, 0, 0.1266], ["Si", "4i", 0.3701, 0, 0.9329], ["Si", "4i", 0.4861, 0, 0.6176]], "relaxed_in": "r²SCAN", "starting_structure": "a calculated one from the Alexandria database"}, "ground_state": {"method": "r²SCAN", "program": "dft", "energy_above_hull_meV_per_atom": 40, "magnetic_order": "antiferromagnetic"}, "notes_on_the_results": {"notes": ["With 2% less and more volume (steps of 0.02 in ln V), and the shape and atoms relaxed, in the same magnetic order, the pressure changes by +2.09 and −1.92 GPa, which is a bulk modulus of 100 GPa. Each 1% of volume changes a by 0.42%, b by 0.31% and c by 0.32%, and the angles too.", "The integral of the spin density's size, which is 0.82 μB per atom, changes by −2.14% when squeezed and by +2.03% when stretched, so d ln m/d ln V is 1.04."]}, "run_times": {"this_property": ["r²SCAN relaxation in a fixed cell, 7 runs (10 atoms, 540 k-points, spin-polarised): from 58 s (1 step) to 2.5 min (4 steps) on 16 vCPUs (Intel Xeon), summing to 13 min."]}}